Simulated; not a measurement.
{"formula": "Mn3Co", "space_group": "Cmcm", "property": "orbital make-up of the electronic states", "method": {"name": "r²SCAN, with Löwdin's projections of the states", "program": "our DFT code", "known_error": "In our tests on 61 crystals, our DFT code and VASP agreed within 0.05 eV on a centre and 1 point on a share nine times in ten, but another choice of orbitals often changes a share by 10 to 60% of itself, and typically moves a centre by 0.1 eV, or by 0.3 for an early metal's d and 0.7 for a metal's p."}, "notes": ["Our DFT code projects the states on free atoms' orbitals, made orthogonal by Löwdin's method, and our own script averages over energy, so counts and shares are approximate.", "A shell's centre is the mean energy of the middle 80% of its filled states, over all its element's atoms, and its marks are the means around their 10% and 90% points. Its count includes its share of the bonds, so a formally empty shell has one too.", "Energies are from the Fermi level, and states are counted down to −12 eV. A shell may have gaps between its marks, so its centre is a mean and needn't be a level. Weight in a distant band can pull a mark far out, and the centre too.", "Densities of states are of both spins, and are converged to about 5%, except beside narrow peaks and in dips. Those at the Fermi level are averaged over about 0.1 eV, so beside a steep edge they take in its tail.", "The rest of the states lies in shells that aren't named, such as most elements' outer s, or in no orbital, as between the atoms. Most metals' empty p shells aren't projected on, so their neighbours' counts and shares take in part of that weight.", "The remaining notes are on the crystal's structure and ground state.", "r²SCAN puts the magnetic metals Cr, Fe and Co too low in energy beside many of their compounds, so one that has been made can seem unstable, most of all where that element is among its competing phases.", "A non-collinear magnetic order, of which none was calculated, may be lower.", "r²SCAN can give a metal moments that are too large, or that the real one lacks, and can choose the wrong order.", "r²SCAN's large moments on Mn made several metals' volumes over 5% too large in our tests."], "structure": {"cell": {"a": 5.593, "b": 8.612, "c": 4.277}, "sites": [["Mn", "4c", 0, 0.147, 0.25], ["Mn", "8g", 0.2479, 0.3882, 0.25], ["Co", "4c", 0, 0.6324, 0.25]], "relaxed_in": "r²SCAN", "starting_structure": "a calculated one from the Materials Project"}, "values": {"filled_shells": {"Mn 3d": {"electrons_per_atom": 5.6, "centre_eV": -3.16, "lower_mark_eV": -4.6, "upper_mark_eV": -1.2}, "Co 3d": {"electrons_per_atom": 7.9, "centre_eV": -2.16, "lower_mark_eV": -4.2, "upper_mark_eV": -1.1}}, "states_at_the_fermi_level_per_eV_per_atom": 0.46, "mean_states_per_eV_per_atom_in_ranges_from_the_fermi_level": {"−1.5 to 0 eV": 0.98, "−0.3 to 0 eV": 0.48, "0 to 0.3 eV": 0.54, "0 to 1.5 eV": 0.93}, "shares_at_the_fermi_level_percent": {"Mn 3d": 60, "Co 3d": 11, "the rest": 29}, "states_at_the_fermi_level_per_eV_per_atom_of_its_element": {"Mn 3d": 0.37, "Co 3d": 0.21}}, "ground_state": {"method": "r²SCAN", "program": "our DFT code", "energy_above_hull_meV_per_atom": 64, "magnetic_order": "ferrimagnetic"}, "notes_on_the_results": {"notes": ["Within 1.5 eV of the Fermi level the density of states, per eV and atom and averaged over about 0.1 eV, is highest (2.12) at −1.35 eV. Within 1.5 eV of the Fermi level it is lowest (0.46) at −0.05 eV.", "The remaining notes are on the crystal's structure and ground state.", "The crystal's relaxation began in space group P6_3/mmc with 8 atoms in the primitive cell, and didn't keep that symmetry."]}, "run_times": {"this_property": ["Our DFT code, r²SCAN single point with density of states (8 atoms, 8×8×8 k-mesh, 2,940-point k-mesh for the density of states, spin-polarised): 52 s on 16 vCPUs (AMD EPYC)."]}}